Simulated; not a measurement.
{"formula": "Zr6NiP2", "space_group": "P-62m", "property": "relaxed structure and formation energy", "method": {"name": "r²SCAN", "program": "dft", "known_error": "On compounds other than oxides and halides in our tests, it missed measured formation enthalpies by 0.06 eV per atom and volumes by 1.6% on average. Its competing phases and elements may have used any of our builds. Put on one zero, their energies agreed within 0.13 meV per atom in nine of ten, but about one magnetic run in fifty ended in another state."}, "notes": ["A learned potential took the relaxation's first steps, and DFT finished it. No distortion of lower symmetry was looked for, except any that an order of spins or orbitals brings, so the crystal may be unstable against one.", "The hull is built from a list of measured and predicted phases of these elements, in the same method. Most of those were relaxed by a learned potential and then loosely by DFT, which in a few left the potential's cell as it was.", "In our tests the cohesive energies of 22 transition metals missed by 0.4 eV per atom on average, and a compound carries its elements' errors in proportion.", "The states at the Fermi level are averaged over about 0.1 eV.", "A label such as Zr1 counts that element's sites, in the structure's order.", "The formation energy is relative to ω-Zr (lower in r²SCAN than its usual form), ferromagnetic fcc Ni and black P (measured enthalpies usually start from red P or else from white P, which lies higher).", "Our list of phases has no other structure of this formula, so none was compared."], "values": {"formation_energy_eV_per_atom": -0.878, "energy_above_hull_meV_per_atom": 43, "cohesive_energy_eV_per_atom": 5.94, "band_gap_eV": 0.0, "states_at_fermi_level_per_eV_per_atom": 0.73, "unenhanced_sommerfeld_coefficient_mJ_per_K2_per_mol_of_atoms": 1.72, "density_g_per_cm3": 6.6, "volume_Å3_per_atom": 18.68, "magnetic_order": "none", "dimensions_of_bonding": 3, "is_polar": false, "nearest_neighbours_Å": {"Zr–Ni": 2.58, "Zr–P": 2.8}, "neighbours": {"Zr1": "4 P at 2.85 Å, 8 Zr (2 at 3.03, 4 at 3.22 and 2 at 3.61 Å) and 1 Ni at 3.06 Å", "Zr2": "2 Ni at 2.58 Å, 2 P at 2.80 Å and 10 Zr at 3.03 to 3.61 Å", "Ni": "9 Zr (6 at 2.58 and 3 at 3.06 Å)", "P": "9 Zr (3 at 2.80 and 6 at 2.85 Å)"}, "shortest_distances_of_other_pairs_Å": {"Ni–Ni": 3.61}, "lowest_mixture_of_other_formulas": [{"formula": "Zr3P", "space_group": "P4_2/n", "share_of_atoms": 0.533, "formation_energy_eV_per_atom": -0.944, "structure_is_from": "the Materials Project"}, {"formula": "Zr9Ni2P4", "space_group": "P4/mbm", "share_of_atoms": 0.333, "formation_energy_eV_per_atom": -1.071, "structure_is_from": "the Materials Project"}, {"formula": "ZrNi", "space_group": "Cmcm", "share_of_atoms": 0.133, "formation_energy_eV_per_atom": -0.456, "structure_is_from": "the Materials Project"}], "energy_above_that_mixture_meV_per_atom": 43}, "structure": {"cell": {"a": 7.337, "c": 3.605}, "sites": [["Zr", "3f", 0.4169, 0, 0], ["Zr", "3g", 0.7487, 0, 0.5], ["Ni", "1a", 0, 0, 0], ["P", "2d", "1/3", "2/3", 0.5]], "relaxed_in": "r²SCAN", "before_relaxation": {"source": "a calculated one from the Alexandria database", "space_group": "P-62m", "cell": {"a": 7.348, "c": 3.62}, "sites": [["Zr", "3f", 0.4174, 0, 0], ["Zr", "3g", 0.7467, 0, 0.5], ["Ni", "1a", 0, 0, 0], ["P", "2d", "1/3", "2/3", 0.5]]}}, "notes_on_the_results": {"notes": ["Through its 4 P, Zr1 shares edges with 8 Zr, and corners with 16 Zr (Zr–P–Zr 70 to 141°). Through its 2 P, Zr2 shares edges with 2 Zr, and corners with 12 Zr (Zr–P–Zr 70 to 141°). That count leaves out Ni.", "The relaxed crystal is itself among the listed phases, one built by analogy with a form of Zr₆NiSb₂.", "No lower state came from starting with parallel spins."]}, "run_times": {"relaxation_and_ground_state": ["The learned potential PET-OMat, first guess at the structure, which DFT may not use (9 atoms): 8 s on 4 vCPUs (Intel Xeon).", "r²SCAN single point, 5 runs (9 atoms): from 12 s (250 k-points, light settings) to 25 s (686 k-points) on 4 vCPUs (AMD EPYC), summing to 1.7 min.", "r²SCAN relaxation (9 atoms, 250 k-points, 6 steps): 13 s on 4 vCPUs (AMD EPYC).", "r²SCAN single point with band energies (9 atoms, 297 k-points, bands at 132 k-points): 13 s on 16 vCPUs (AMD EPYC).", "Together these used 12 vCPU-minutes."]}}